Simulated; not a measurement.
{"formula": "Ca2RuF8", "space_group": "C2/m", "property": "band gap", "method": {"name": "HSE06, without phonons or spin–orbit coupling", "program": "dft", "known_error": "In our one test on a magnet of a 4d or 5d metal HSE06's gap was about 2 eV wider than the measured one, and in 44 magnetic insulators of 3d metals it missed by 0.7 eV on average."}, "notes": ["Whether the gap is direct is judged in the zone of the magnetic cell, which is twice as large as the crystal's primitive cell and folds its bands.", "Excitations within a partly filled d shell can absorb light far below this gap.", "The remaining notes are on the crystal's structure and ground state.", "r²SCAN can choose the wrong magnetic order, or give one to a crystal that really has none."], "caution": "The crystal's structure or ground state is in some doubt; see the notes after the results.", "structure": {"cell": {"a": 9.609, "b": 7.253, "c": 4.519, "beta": 109.64}, "sites": [["Ca", "4i", 0.3435, 0, 0.6399], ["Ru", "2a", 0, 0, 0], ["F", "4i", 0.1213, 0, 0.7551], ["F", "4i", 0.4095, 0, 0.1909], ["F", "8j", 0.1356, 0.182, 0.2662]], "relaxed_in": "r²SCAN", "starting_structure": "a guess, made by putting other elements into another crystal's structure, and relaxing or resizing it with learned potentials"}, "values": {"band_gap_eV": 2.9, "gap_type": "indirect, but nearly direct", "least_direct_gap_eV": 2.92}, "ground_state": {"method": "r²SCAN", "program": "dft", "energy_above_hull_meV_per_atom": 0, "band_gap_eV": 1.03, "magnetic_order": "antiferromagnetic"}, "notes_on_the_results": {"notes": ["The remaining notes are on the crystal's structure and ground state.", "The ground state leaves out spin–orbit coupling, which is strong on Ru, and can change or remove the moments, and with them the order and any gap."]}, "run_times": {"this_property": ["HSE06 single point with band energies (22 atoms, 36 k-points, bands at 4 k-points, spin-polarised): 65 s on 16 vCPUs (AMD EPYC)."]}}